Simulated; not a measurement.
{"formula": "YbNiGe", "space_group": "Pnma", "property": "plasma frequency and Fermi velocity", "method": {"name": "r²SCAN", "program": "The DFT code and BoltzTraP2 26.3.1", "known_error": "In our tests on 28 metals, its plasma frequencies missed the measured ones by 13% in the median and were mostly too high, most of all in the magnets Fe and FeSn, at 1.7 and 2.6 times the measured."}, "notes": ["BoltzTraP2 interpolated the bands from 1127 irreducible k-points. The sums over the Fermi surface are at 300 K, without spin–orbit coupling. The plasma frequency is Drude's, unscreened. All electrons are taken to have one mean free path λ, which isn't calculated. Correlations that make electrons heavier are left out.", "The remaining notes are on the crystal's structure and ground state.", "r²SCAN binds trivalent Yb too weakly, by about 0.6 eV for each Yb atom beyond its usual error, and divalent YbCl₂ by 0.4, in our tests against measurement. It also puts Yb's filled 4f levels too high, which narrows the gap of a compound of divalent Yb or closes it."], "caution": "The crystal's structure or ground state is in some doubt; see the notes after the results.", "structure": {"cell": {"a": 6.888, "b": 4.216, "c": 7.095}, "sites": [["Yb", "4c", 0.0089, 0.25, 0.1992], ["Ni", "4c", 0.3145, 0.25, 0.9165], ["Ge", "4c", 0.1919, 0.25, 0.589]], "relaxed_in": "r²SCAN", "starting_structure": "a calculated one from the Materials Project"}, "values": {"plasma_frequency_eV": 2.93, "rms_fermi_velocity_1e5_m_per_s": 2.28, "resistivity_times_mean_free_path_1e-16_ohm_m2": 14.3, "lowest_plasma_frequency_eV": 2.2, "highest_plasma_frequency_eV": 3.54, "resistivity_times_mean_free_path_along_best_axis_1e-16_ohm_m2": 9.79, "resistivity_times_mean_free_path_along_worst_axis_1e-16_ohm_m2": 25.1}, "ground_state": {"method": "r²SCAN", "program": "dft", "energy_above_hull_meV_per_atom": 0, "magnetic_order": "none"}, "notes_on_the_results": {"notes": ["The plasma frequency is 3.54 eV along b, 2.90 along a and 2.20 along c, with a root mean square of 2.93. On their own k-mesh, these sums have 1.08 states per eV and atom at the Fermi level.", "The resistivity times λ is 9.79 × 10⁻¹⁶ Ω m² along b, 14.8 along a and 25.1 along c, with a harmonic mean of 14.3.", "The remaining notes are on the crystal's structure and ground state.", "Learned potentials relaxed some other structures of this formula and put them higher, and DFT didn't calculate them, so one may still be lower.", "Spin–orbit coupling takes the ground state's density of states at the Fermi level from 1.08 to 1.83 per eV per atom. So large a change may come from a sharp peak, and is then unreliable."]}, "run_times": {"this_property": ["r²SCAN single point with band energies, 8 runs (12 atoms, 224 k-points): from 13 s (bands at 72 k-points) to 37 s (bands at 320 k-points) on 16 vCPUs (AMD EPYC), summing to 3.5 min.", "BoltzTraP2, band interpolation and Boltzmann transport, 4 runs (12 atoms, 34 bands): from 8 s (72 irreducible k-points) to 23 s (1,127 irreducible k-points) on 4 vCPUs (AMD EPYC), summing to 49 s.", "Together these used 59 vCPU-minutes."]}}